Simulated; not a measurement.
{"formula": "Ba2I3Br", "space_group": "C2/m", "property": "orbital make-up of the electronic states", "method": {"name": "r²SCAN+rVV10, with Löwdin's projections of the states", "program": "our DFT code", "known_error": "In our tests on 61 crystals, our DFT code and VASP agreed within 0.05 eV on a centre and 1 point on a share nine times in ten, but another choice of orbitals often changes a share by 10 to 60% of itself, and typically moves a centre by 0.1 eV, or by 0.3 for an early metal's d and 0.7 for a metal's p."}, "notes": ["Our DFT code projects the states on free atoms' orbitals, made orthogonal by Löwdin's method, and our own script averages over energy, so counts and shares are approximate.", "A shell's centre is the mean energy of the middle 80% of its filled states, over all its element's atoms, and its marks are the means around their 10% and 90% points. Its count includes its share of the bonds, so a formally empty shell has one too.", "Energies are from the valence-band top, and states are counted down to −17 eV. A shell may have gaps between its marks, so its centre is a mean and needn't be a level. Weight in a distant band can pull a mark far out, and the centre too.", "The shares of the highest filled and the lowest empty state are means over any states that are degenerate with them. Those within 0.3 eV can differ, since a flatter band nearby can outweigh that state.", "The rest of the states lies in shells that aren't named, such as most elements' outer s, or in no orbital, as between the atoms. Most metals' empty p shells aren't projected on, so their neighbours' counts and shares take in part of that weight.", "The empty d shell of Ba is projected on for the shares, and not for the counts.", "The d shell of Ba is wide enough to take in part of the neighbours' states, so its weight in the filled states can be too high.", "These states are calculated without spin–orbit coupling, which would split Ba 5p, Br 4p and I 5p.", "The remaining notes are on the crystal's structure and ground state.", "The gap of a halide in r²SCAN+rVV10 is typically 25 to 35% too narrow, by our tests.", "With spin–orbit coupling a gap in r²SCAN+rVV10 is usually too narrow, so it needn't be nearer the real one than the gap without."], "structure": {"cell": {"a": 19.094, "b": 5.235, "c": 12.209, "beta": 113.02}, "sites": [["Ba", "4i", 0.1109, 0, 0.4151], ["Ba", "4i", 0.3598, 0, 0.166], ["I", "4i", 0.162, 0, 0.0283], ["I", "4i", 0.2885, 0, 0.3958], ["I", "4i", 0.4466, 0, 0.7836], ["Br", "4i", 0.0722, 0, 0.6578]], "relaxed_in": "r²SCAN+rVV10", "starting_structure": "a calculated one from the Alexandria database"}, "values": {"filled_shells": {"Ba 5p": {"electrons_per_atom": 6.0, "centre_eV": -11.99, "lower_mark_eV": -12.3, "upper_mark_eV": -11.2}, "I 5p": {"electrons_per_atom": 5.7, "centre_eV": -0.87, "lower_mark_eV": -1.8, "upper_mark_eV": -0.3}, "Br 4p": {"electrons_per_atom": 5.8, "centre_eV": -2.07, "lower_mark_eV": -2.5, "upper_mark_eV": -1.0}}, "shares_within_0.3_eV_of_the_valence_band_top_percent": {"I 5p": 92, "Ba 5d": 3, "Br 4p": 3, "the rest": 2}, "shares_within_0.3_eV_of_the_conduction_band_bottom_percent": {"Ba 5d": 78, "I 5p": 5, "Br 4p": 3, "the rest": 15}, "shares_of_the_highest_filled_state_percent": {"I 5p": 96, "Br 4p": 2, "Ba 5d": 1, "the rest": 2}, "shares_of_the_lowest_empty_state_percent": {"Ba 5d": 78, "I 5p": 6, "Br 4p": 1, "the rest": 16}}, "ground_state": {"method": "r²SCAN+rVV10", "program": "our DFT code", "energy_above_hull_meV_per_atom": 78, "magnetic_order": "none"}, "notes_on_the_results": {"notes": ["The highest energy at which Ba 5p holds most of the states is −11.73 eV, and the next band begins 0.50 eV above that."]}, "run_times": {"this_property": ["Our DFT code, r²SCAN+rVV10 single point with density of states, 2 runs (12 atoms, 75 k-points, 605-point k-mesh for the density of states): 1.8 to 2.2 min each on 16 vCPUs (Intel Xeon).", "Of these, the runs added for the analysis of the shells (methods run: r²SCAN+rVV10) used 29 vCPU-minutes.", "Of these, the runs added for the analysis of the band edges (methods run: r²SCAN+rVV10) used 36 vCPU-minutes.", "A calculation may also rest on runs that weren't added for it."]}}